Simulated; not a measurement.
{"title": "First ligand exchange, on amorphous SiO₂ with 4.1 OH per nm²: AlCl₃ monomer binds at O–H and loses Cl as HCl", "sort": "first ligand exchange", "process": "Steps of this sort occur in a precursor's half-cycle of atomic layer deposition. These molecules and this surface are one of many combinations that were calculated for comparison, and need not be a working process.", "equation": "O–H* + AlCl₃ → O–AlCl₂* + HCl", "notation": "A star marks what is bound to the surface. AlCl₃ arrives as a monomer. Such compounds can form dimers or chains, and the energies leave out what it takes to part those.", "surface": "amorphous SiO₂ with 4.1 OH per nm²", "molecules": ["AlCl₃, aluminium trichloride", "HCl, hydrogen chloride"], "series": [{"series": "on several surfaces: AlCl₃ monomer binds at X–H and loses Cl as HCl", "what_changes": "the surface", "here": "amorphous SiO₂ with 4.1 OH per nm²"}, {"series": "on amorphous SiO₂ with 4.1 OH per nm²: MCl₃ binds at O–H and loses Cl as HCl", "what_changes": "the central atom M", "here": "Al (monomer)"}, {"series": "on amorphous SiO₂ with 4.1 OH per nm²: AlL₃ binds at O–H and loses L as HL", "what_changes": "the ligand L", "here": "Cl (monomer)"}, {"series": "on amorphous SiO₂ with 4.1 OH per nm²: AlCl₃ monomer loses one Cl after another, the first as it arrives from the gas", "what_changes": "the number of ligands already lost", "here": 0}], "method": {"slab": "The slab was cut from a glass that the learned potential PET-MAD-S 1.6 quenched from the melt, and that r²SCAN+rVV10 relaxed to zero stress. Its lower part is held, and the cut bonds there are capped with H or OH. That potential chose which silanols to condense, and annealed the top, and r²SCAN+rVV10 then chose among several forms. This is one patch of 1.5 nm² of one glass, whose sites differ from each other and from other patches'. It has strained small rings, and hollows about 5 Å deep. For this record DFT relaxed all but the 34 held atoms of the slab's 101 (Si₂₉H₁₂O₆₀), in a periodic cell of 12.05 by 12.04 Å at 91° (1.45 nm²) that is 25 Å high.", "dft": "Plane-wave PAW DFT in our DFT code, with a cutoff of 540 eV (around which the plane waves fade out), the Γ point alone, Gaussian smearing of 0.01 eV and a dipole correction. Each gas is one molecule in a box, at the same cutoff. Structures were converged on r²SCAN+rVV10's own forces, to 0.03 eV/Å unless a doubt says otherwise, by our optimiser, in which a learned potential only chooses the next point. Each energy is then a single point with a search for lower electronic states, magnetic ones included. The values in HSE06-D3(BJ), rev-vdW-DF2, RPBE and ωB97M-V are such single points on r²SCAN+rVV10's structures, and not those methods' own minima or saddles. RPBE has no dispersion term, so can put a state that dispersion binds, as it does a large adsorbed molecule, far too high.", "search": "Paths were searched with the potential PET-MAD (PET-MAD-S 1.6, learned from r²SCAN without spin), with D3(BJ) added. From 24 choices of reacting atoms it relaxed 204 poses with the bonds half made, tried to climb from 32 of them to saddles, and drove the bonds from 20 other starts, and found 34 paths, repeats included. The choices were of these sorts: at an OH bonded to one Si, with that group's own hydrogen; at an OH bonded to one Si, with the proton of a neighbour, an OH bonded to one Si; at an OH bonded to one Si, with that group's own hydrogen, from a start that also touches an OH bonded to one Si. A second learned potential made 187 further searches for saddles and relaxed 200 poses of the adsorbed gas. 10 of the lowest paths were then tried in DFT. The record gives one that runs downhill from the gas if there is one, and otherwise the lowest, preferring those without side reactions. Each saddle has a negative curvature in DFT, and was followed down on both sides. A lower path, or another reaction altogether, may exist. Any barrier between the gas and the path's start wasn't searched for in DFT.", "clusters": "A value “on a cluster” is the slab's in ωB97M-V, plus the named method's less ωB97M-V's on H10AlCl3O4Si3, which is cut from each structure around the reacting atoms, with H on its 7 cut bonds. A gas is its own cluster. Those runs are our DFT code's, all-electron and scalar-relativistic, with the functionals in x2c-TZVPPall with added diffuse functions, and with no counterpoise correction. CCSD(T) is on restricted Hartree–Fock orbitals, with a frozen core and frozen natural orbitals, in x2c-TZVPPall, and MP2 adds the step to x2c-QZVPPall with diffuse functions, without extrapolating. Whatever the cluster leaves out, such as most of a molecule's binding by dispersion, stays the hybrid's. As a test of the cut, the change from r²SCAN+rVV10 to ωB97M-V in the barrier differs by 0.01 eV between cluster and slab, or 1% of that value.", "zero_point_terms": "They are harmonic, from the vibrations of 10 atoms at and around the reacting bonds, with all the others held. Each is for r²SCAN+rVV10's own states, and needn't suit a method whose value is between others.", "warnings": "The optimiser's points go through the program's interface for dynamics, which can warn of a trajectory's energy whenever the search jumps to an unrelated structure. A real change of electronic state at a given structure shows against its single point, and is then listed as a doubt."}, "known_errors": ["This sort of step missed our check against measurements. Against 4 measured apparent activation energies, of silanes with silica's OH and of water with Al–CH₃, with zero-point terms added, r²SCAN+rVV10 was off by 0.27 eV on average (31% of their mean size), and too low in 2. On the same structures the error was 0.26 eV (30%) in HSE06-D3(BJ), 0.28 eV (33%) in rev-vdW-DF2, 0.48 eV (56%) in RPBE. Of 5 differences over 0.3 eV between those cases, r²SCAN+rVV10 had the right sign in 3, and was off by 0.45 eV (55%) on average. One reference was measured in supercritical CO₂, and one is our slope through two measured rates. No barrier of a metal precursor, or on a nitride, was checked. As a rough test of energies, one molecule's ligand exchanges in r²SCAN+rVV10 released this share of a whole cycle's measured heat, which includes the film's condensation: 72% for Al₂O₃.", "In 97 random steps of this kind, searched with one potential, a second search with twice the tries found a path more than 0.1 eV lower, or one with no barrier, in 16, where barriers averaged 0.9 eV. Three slower ones hadn't ended, and neither search can find a mechanism that wasn't among its routes.", "On our structures, mostly of non-metals, VASP's single points repeated 133 of r²SCAN+rVV10's barriers to 0.008 eV on average (1% of their mean size), and 159 reaction energies to 0.012 eV (1%). A finer k-mesh moved such values by under 0.01 eV on average (under 1%), and by 0.17 eV at most.", "Energies are electronic ones, extrapolated to no smearing, with no zero-point, thermal or entropy terms and no spin–orbit coupling. They hold for this slab and coverage, and the slab's size wasn't varied for this case."], "doubts": ["Some of these results are doubtful; see the notes after them."], "reacting_bonds": {"site_and_mechanism": "at an OH bonded to one Si, with the proton of a neighbour, an OH bonded to one Si", "bonds_to_form": ["H99–Cl103", "Al102–O96"], "bonds_to_break": ["O98–H99"], "pairs_that_the_search_drew_together": ["H97–O98"], "bonds_free_to_break_or_stay": ["Al102–Cl103", "O96–H97"]}, "outcome": "One saddle was found on the path. The path's largest rise is from the adsorbed complex to the products apart.", "values": [{"quantity": "barrier", "definition": "The energy of the saddle less that of the adsorbed complex. The path itself starts 0.25 eV above the latter, and no barrier between those two was calculated.", "eV": {"r²SCAN+rVV10": 0.7, "CCSD(T) on a cluster": 0.88, "HSE06-D3(BJ)": 0.8, "rev-vdW-DF2": 0.69, "RPBE": 0.8, "ωB97M-V": 0.82}, "agreement": "The slab's 4 methods with dispersion span 0.13 eV, or 19% of r²SCAN+rVV10's value.", "zero_point_term_to_add_eV": {"r²SCAN+rVV10": -0.14}}, {"quantity": "saddle's energy from the gas", "definition": "The energy of the saddle less that of the reactants apart. It's negative where the saddle lies below the gas's level.", "eV": {"r²SCAN+rVV10": -1.21, "CCSD(T) on a cluster": -0.95, "HSE06-D3(BJ)": -1.13, "rev-vdW-DF2": -1.0, "RPBE": -0.08, "ωB97M-V": -1.01}, "agreement": "The slab's 4 methods with dispersion agree on the sign, and span 0.21 eV, or 17% of r²SCAN+rVV10's value. RPBE, without dispersion, has the same sign as r²SCAN+rVV10.", "zero_point_term_to_add_eV": {"r²SCAN+rVV10": -0.11}}, {"quantity": "reverse barrier", "definition": "The energy of the saddle less that of the path's end.", "eV": {"r²SCAN+rVV10": 0.06, "CCSD(T) on a cluster": 0.23, "HSE06-D3(BJ)": 0.08, "rev-vdW-DF2": 0.06, "RPBE": 0.13, "ωB97M-V": 0.21}, "agreement": "The slab's 4 methods with dispersion span 0.15 eV.", "zero_point_term_to_add_eV": {"r²SCAN+rVV10": -0.07}}, {"quantity": "largest rise", "definition": "Each method's own largest rise from one state to a later one, between the reactants and the products, among the states that it calculated. In r²SCAN+rVV10 it's from the adsorbed complex to the products apart.", "eV": {"r²SCAN+rVV10": 0.96, "CCSD(T) on a cluster": 0.88, "HSE06-D3(BJ)": 1.01, "rev-vdW-DF2": 0.9, "RPBE": 0.8, "ωB97M-V": 0.88}, "agreement": "The slab's 4 methods with dispersion span 0.13 eV, or 14% of r²SCAN+rVV10's value.", "zero_point_term_to_add_eV": {"r²SCAN+rVV10": -0.13}}, {"quantity": "adsorption energy", "definition": "The energy of the adsorbed complex less that of the reactants apart. It's negative where the gas binds, before it reacts. Only places near the reacting sites were searched.", "eV": {"r²SCAN+rVV10": -1.9, "CCSD(T) on a cluster": -1.82, "HSE06-D3(BJ)": -1.93, "rev-vdW-DF2": -1.69, "RPBE": -0.88, "ωB97M-V": -1.83}, "agreement": "The slab's 4 methods with dispersion agree on the sign, and span 0.24 eV, or 13% of r²SCAN+rVV10's value. RPBE, without dispersion, has the same sign as r²SCAN+rVV10.", "zero_point_term_to_add_eV": {"r²SCAN+rVV10": 0.02}}, {"quantity": "reaction energy", "definition": "The energy of the products apart less that of the reactants apart. It's negative where the step releases energy. The surface after was relaxed from this path's end, and may not be in its lowest form.", "eV": {"r²SCAN+rVV10": -0.94, "CCSD(T) on a cluster": -0.96, "HSE06-D3(BJ)": -0.93, "rev-vdW-DF2": -0.79, "RPBE": -0.3, "ωB97M-V": -0.94}, "agreement": "The slab's 4 methods with dispersion agree on the sign, and span 0.15 eV, or 16% of r²SCAN+rVV10's value. RPBE, without dispersion, has the same sign as r²SCAN+rVV10.", "zero_point_term_to_add_eV": {"r²SCAN+rVV10": -0.11}}, {"quantity": "reaction energy to the lowest product found", "definition": "The same equation's energy, to the lowest product of a separate search over sites and conformers, which a learned potential proposed and DFT relaxed. No path to that product was calculated. This case's series take this value. Its route or site, before it relaxed: at an OH bonded to one Si, with that group's own hydrogen. In it O100 is bonded to Si79 and Al102; Al102 is bonded to O100, O96, Cl105 and Cl103.", "eV": {"r²SCAN+rVV10": -1.38, "HSE06-D3(BJ)": -1.36, "rev-vdW-DF2": -1.22, "RPBE": -0.68, "ωB97M-V": -1.35}, "agreement": "The slab's 4 methods with dispersion agree on the sign, and span 0.16 eV, or 12% of r²SCAN+rVV10's value. RPBE, without dispersion, has the same sign as r²SCAN+rVV10."}, {"quantity": "reaction energy before anything leaves", "definition": "The energy of the path's end less that of the reactants apart.", "eV": {"r²SCAN+rVV10": -1.26, "CCSD(T) on a cluster": -1.18, "HSE06-D3(BJ)": -1.22, "rev-vdW-DF2": -1.06, "RPBE": -0.21, "ωB97M-V": -1.22}, "agreement": "The slab's 4 methods with dispersion agree on the sign, and span 0.20 eV, or 16% of r²SCAN+rVV10's value. RPBE, without dispersion, has the same sign as r²SCAN+rVV10.", "zero_point_term_to_add_eV": {"r²SCAN+rVV10": -0.05}}, {"quantity": "desorption energy of what leaves", "definition": "The energy of the products apart less that of the path's end. It includes the surface's relaxation afterwards, and no barrier to it was searched for.", "eV": {"r²SCAN+rVV10": 0.32, "CCSD(T) on a cluster": 0.21, "HSE06-D3(BJ)": 0.29, "rev-vdW-DF2": 0.26, "RPBE": -0.09, "ωB97M-V": 0.27}, "agreement": "The slab's 4 methods with dispersion agree on the sign, and span 0.06 eV, or 19% of r²SCAN+rVV10's value. RPBE, without dispersion, has the opposite sign to r²SCAN+rVV10.", "zero_point_term_to_add_eV": {"r²SCAN+rVV10": -0.06}}], "rate_constants": {"about": "log₁₀ of rates in s⁻¹ over one saddle at one site, by harmonic transition-state theory. Each takes its method's energies, and r²SCAN+rVV10's quantum vibrations of the atoms that the zero-point terms cover, with those under 50 cm⁻¹ raised to that. The spread is that of the methods with dispersion. It isn't the whole error, since tunnelling, other paths, anharmonic motion and the other atoms' entropy are left out. None is given where a barrier is too low for the theory, or from a molecule that the method binds by under 3kT. They haven't been checked against measurements, and aren't rates of growth or etching.", "tables": [{"of": "From the adsorbed complex over the saddle. The molecule can desorb instead, so this doesn't rank gases by how readily they react. The products lie above this saddle, so the whole step can be far slower.", "rates": [{"celsius": 100, "log10_per_second": {"r²SCAN+rVV10": 4.4, "CCSD(T) on a cluster": 2.0, "HSE06-D3(BJ)": 3.0, "rev-vdW-DF2": 4.5, "RPBE": 3.0, "ωB97M-V": 2.8}, "spread_in_decades": 2.5}, {"celsius": 200, "log10_per_second": {"r²SCAN+rVV10": 6.0, "CCSD(T) on a cluster": 4.1, "HSE06-D3(BJ)": 4.9, "rev-vdW-DF2": 6.0, "RPBE": 4.9, "ωB97M-V": 4.7}, "spread_in_decades": 1.9}, {"celsius": 300, "log10_per_second": {"r²SCAN+rVV10": 7.0, "CCSD(T) on a cluster": 5.4, "HSE06-D3(BJ)": 6.1, "rev-vdW-DF2": 7.0, "RPBE": 6.1, "ωB97M-V": 5.9}, "spread_in_decades": 1.6}, {"celsius": 400, "log10_per_second": {"r²SCAN+rVV10": 7.7, "CCSD(T) on a cluster": 6.3, "HSE06-D3(BJ)": 6.9, "rev-vdW-DF2": 7.7, "RPBE": 6.9, "ωB97M-V": 6.8}, "spread_in_decades": 1.4}]}, {"of": "Backwards from the path's end over the saddle. The molecule can desorb instead, so this doesn't rank gases by how readily they react.", "rates": [{"celsius": 100, "log10_per_second": {"r²SCAN+rVV10": null, "CCSD(T) on a cluster": 9.9, "HSE06-D3(BJ)": null, "rev-vdW-DF2": null, "RPBE": null, "ωB97M-V": 10.1}}, {"celsius": 200, "log10_per_second": {"r²SCAN+rVV10": null, "CCSD(T) on a cluster": 10.3, "HSE06-D3(BJ)": null, "rev-vdW-DF2": null, "RPBE": null, "ωB97M-V": 10.5}}, {"celsius": 300, "log10_per_second": {"r²SCAN+rVV10": null, "CCSD(T) on a cluster": 10.6, "HSE06-D3(BJ)": null, "rev-vdW-DF2": null, "RPBE": null, "ωB97M-V": 10.8}}, {"celsius": 400, "log10_per_second": {"r²SCAN+rVV10": null, "CCSD(T) on a cluster": null, "HSE06-D3(BJ)": null, "rev-vdW-DF2": null, "RPBE": null, "ωB97M-V": 10.9}}]}]}, "states": {"about": "All of these are r²SCAN+rVV10's, unless a key names another method. An atom's number is its place in the cell, and a bonded neighbour is any atom within about 1.3 times the sum of the covalent radii, which at a saddle can be a mere contact. Energies count from the surface before the step, with any arriving gas far away. An imaginary wavenumber is from DFT's curvature along a direction that the optimiser's model gave, so its size is a lower limit. Stiff vibrations are the harmonic ones above 1300 cm⁻¹, of the atoms around the reacting bonds alone. A slab's gap and edges are those of the whole thin slab at its k-points, surface states and underside included, so they aren't the material's own. Where a molecule has no bound empty level, its LUMO is a state of its box. The dipole is the whole cell's, and is positive where its positive end is on top.", "in_order": [{"state": "the surface before the step", "is": "a minimum", "lengths_Å": {"O98–H99": 0.98, "H97–O98": 2.92, "O96–H97": 0.97}, "stiff_vibrations_per_cm": [3474, 3633], "bonded_neighbours_Å": {"O96": "H97 0.97, Si72 1.63", "H97": "O96 0.97", "O98": "H99 0.98, Si74 1.59", "H99": "O98 0.98"}, "bader_charges_e": {"O96": -1.46, "H97": 0.64, "O98": -1.49, "H99": 0.66}, "gap_eV": {"r²SCAN+rVV10": 6.22, "HSE06-D3(BJ)": 7.34}, "band_edges_from_the_vacuum_eV": {"r²SCAN+rVV10": {"highest_filled": -8.16, "lowest_empty": -1.93}, "HSE06-D3(BJ)": {"highest_filled": -9.09, "lowest_empty": -1.75}}, "dipole_e_Å": -0.49}, {"state": "the arriving gas", "is": "a molecule of AlCl₃", "lengths_Å": {"Al102–Cl103": 2.07}, "bonded_neighbours_Å": {"Al102": "Cl104 2.07, Cl105 2.07, Cl103 2.07", "Cl103": "Al102 2.07"}, "bader_charges_e": {"Al102": 2.44, "Cl103": -0.81}, "homo_lumo_gap_eV": {"r²SCAN+rVV10": 6.51, "HSE06-D3(BJ)": 7.14}}, {"state": "the adsorbed complex", "is": "a minimum off the path, the lowest that was found with the gas whole, which may lie at another site", "energy_eV": -1.9, "lengths_Å": {"Al102–Cl103": 2.09, "Al102–O100": 1.85, "Al102–Si79": 3.29}, "stiff_vibrations_per_cm": [3271, 3822], "bonded_neighbours_Å": {"Si79": "O70 1.60, O80 1.62, O68 1.63, O100 1.67", "O100": "H101 1.03, Si79 1.67, Al102 1.85", "Al102": "O100 1.85, Cl103 2.09, Cl105 2.11, Cl104 2.16", "Cl103": "Al102 2.09"}, "bader_charges_e": {"Si79": 3.34, "O100": -1.58, "Al102": 2.5, "Cl103": -0.83, "sum over the atoms from the gas": 0.02}, "gap_eV": {"r²SCAN+rVV10": 5.54, "HSE06-D3(BJ)": 6.4}, "dipole_e_Å": -0.94, "other_bonds_since_the_reactants": "O100–Al102 formed"}, {"state": "the path's start", "is": "a minimum", "energy_eV": -1.65, "lengths_Å": {"H99–Cl103": 2.62, "Al102–O96": 1.88, "O98–H99": 0.96, "H97–O98": 1.56, "Al102–Cl103": 2.11, "O96–H97": 1.01}}, {"state": "the saddle", "is": "a saddle", "energy_eV": -1.21, "lengths_Å": {"H99–Cl103": 1.5, "Al102–O96": 1.8, "O98–H99": 1.27, "H97–O98": 1.03, "Al102–Cl103": 2.4, "O96–H97": 1.48}, "angles_deg": {"O98–H99–Cl103": 156, "Al102–Cl103–H99": 86, "Cl103–Al102–O96": 92, "H97–O96–Al102": 105}, "imaginary_wavenumber_per_cm": 305, "stiff_vibrations_per_cm": [1549, 2543], "bonded_neighbours_Å": {"O96": "Si72 1.62, Al102 1.80", "H97": "O98 1.03", "O98": "H97 1.03, Si74 1.64", "H99": "Cl103 1.50", "Al102": "O96 1.80, O100 2.08, Cl104 2.11, Cl105 2.18, Cl103 2.40", "Cl103": "H99 1.50, Al102 2.40"}, "bader_charges_e": {"O96": -1.65, "H97": 0.67, "O98": -1.45, "H99": 0.54, "Al102": 2.53, "Cl103": -0.63}, "gap_eV": {"r²SCAN+rVV10": 5.36, "HSE06-D3(BJ)": 6.24}, "dipole_e_Å": -1.15, "other_bonds_since_the_reactants": "O100–Al102 formed"}, {"state": "the path's end", "is": "a minimum", "energy_eV": -1.26, "lengths_Å": {"H99–Cl103": 1.31, "Al102–O96": 1.76, "O98–H99": 1.78, "H97–O98": 0.99, "Al102–Cl103": 2.69, "O96–H97": 1.63}, "stiff_vibrations_per_cm": [2531, 3216], "bonded_neighbours_Å": {"O96": "Si72 1.61, Al102 1.76", "H97": "O98 0.99", "O98": "H97 0.99, Si74 1.61", "H99": "Cl103 1.31", "Al102": "O96 1.76, O100 1.99, Cl104 2.11, Cl105 2.15, Cl103 2.69", "Cl103": "H99 1.31, Al102 2.69"}, "bader_charges_e": {"O96": -1.66, "H97": 0.65, "O98": -1.48, "H99": 0.4, "Al102": 2.53, "Cl103": -0.41}, "gap_eV": {"r²SCAN+rVV10": 5.71, "HSE06-D3(BJ)": 6.59}, "dipole_e_Å": -0.92, "other_bonds_since_the_reactants": "O100–Al102 formed"}, {"state": "the surface after the step", "is": "a minimum", "lengths_Å": {"Al102–O96": 1.74, "H97–O98": 0.97, "O96–H97": 1.74}, "stiff_vibrations_per_cm": [3540], "bonded_neighbours_Å": {"O96": "Si72 1.61, Al102 1.74", "H97": "O98 0.97", "O98": "H97 0.97, Si74 1.60", "Al102": "O96 1.74, O100 1.90, Cl104 2.09, Cl105 2.11"}, "bader_charges_e": {"O96": -1.67, "H97": 0.65, "O98": -1.48, "Al102": 2.53}, "gap_eV": {"r²SCAN+rVV10": 5.82, "HSE06-D3(BJ)": 6.67}, "band_edges_from_the_vacuum_eV": {"r²SCAN+rVV10": {"highest_filled": -8.34, "lowest_empty": -2.53}, "HSE06-D3(BJ)": {"highest_filled": -9.01, "lowest_empty": -2.34}}, "dipole_e_Å": -0.94, "other_bonds_since_the_reactants": "O100–Al102 formed"}, {"state": "the leaving gas", "is": "a molecule of HCl", "lengths_Å": {"H99–Cl103": 1.28}, "stiff_vibrations_per_cm": [2971], "bonded_neighbours_Å": {"H99": "Cl103 1.28", "Cl103": "H99 1.28"}, "bader_charges_e": {"H99": 0.29, "Cl103": -0.29}, "homo_lumo_gap_eV": {"r²SCAN+rVV10": 7.77, "HSE06-D3(BJ)": 8.29}}]}, "structures": {"about": "Positions in Å of the reacting groups and the atoms that hold them, with the vacuum along +z. The slab is periodic in its plane, so two bonded atoms may be printed a cell apart. The minima and saddles are r²SCAN+rVV10's.", "the path's start": "Si72 8.24 6.55 14.76; Si74 7.33 1.88 14.78; O96 8.21 5.23 15.79; H97 7.64 4.42 15.64; O98 7.09 2.99 15.94; H99 6.95 2.78 16.87; O100 11.47 5.17 15.64; Al102 8.68 5.09 17.61; Cl103 6.84 4.77 18.58; Cl104 9.78 6.82 18.07; Cl105 9.88 3.32 17.75", "the saddle": "Si72 8.24 6.45 14.74; Si74 7.39 1.88 14.80; O96 8.45 5.13 15.66; H97 7.60 3.92 15.68; O98 7.23 3.01 15.97; H99 7.33 3.26 17.21; O100 11.07 5.44 15.87; Al102 9.47 5.00 17.14; Cl103 7.64 4.10 18.41; Cl104 9.73 6.77 18.25; Cl105 10.66 3.22 17.60", "the path's end": "Si72 8.22 6.49 14.75; Si74 7.37 1.89 14.83; O96 8.43 5.20 15.71; H97 7.54 3.83 15.81; O98 7.24 2.92 16.05; H99 7.12 3.49 17.73; O100 11.08 5.43 15.87; Al102 9.53 5.10 17.07; Cl103 7.39 4.45 18.58; Cl104 9.79 6.81 18.27; Cl105 10.38 3.23 17.68"}, "notes_on_the_results": {"doubts": ["Another proposed path, which might be lower, came to nothing in DFT. It reacted in another way first."]}, "run_times": ["search for the step's paths with the learned potential PET-MAD and D3(BJ) (105 atoms): 4,240 s on 16 vCPUs (AMD EPYC).", "first guesses at the step's saddles with the learned potential PET-MAD and D3(BJ) (105 atoms): 459 s on 16 vCPUs (AMD EPYC).", "searches for saddles and their ends with a learned potential, and not DFT, 3 runs (105 atoms): 38 to 139 s each on one shared H100.", "turning groups about their bonds, with no energies: 2 s on 4 vCPUs (AMD EPYC).", "relaxations with a learned potential, and not DFT, 2 runs (103 to 105 atoms): 42 to 59 s each on one shared H100.", "checks of the proposed structures with the learned potential PET-MAD and D3(BJ), 2 runs (105 atoms): 42 to 666 s each on 8 vCPUs (AMD EPYC).", "r²SCAN+rVV10 relaxation in our DFT code, with the learned potential PET-MAD choosing the steps, 10 runs (101 to 105 atoms): 33 to 244 s each on 16 vCPUs (AMD EPYC, Intel Xeon).", "r²SCAN+rVV10 single point in our DFT code, with a search for lower electronic states, 13 runs (101 to 105 atoms): 40 to 96 s each on 16 vCPUs (AMD EPYC, Intel Xeon).", "r²SCAN+rVV10 relaxation of a molecule in our DFT code, with the learned potential PET-MAD choosing the steps, 2 runs (2 to 4 atoms): 12 to 16 s each on 8 vCPUs (AMD EPYC).", "r²SCAN+rVV10 single point of a molecule in our DFT code, with a search for lower electronic states, 2 runs (2 to 4 atoms): 17 to 20 s each on 8 vCPUs (AMD EPYC, Intel Xeon).", "r²SCAN+rVV10 search for saddles and their ends in our DFT code, with the learned potential PET-MAD choosing the steps (105 atoms): 7,115 s on 16 vCPUs (Intel Xeon).", "search for the lowest product with the learned potential PET-MAD and D3(BJ) (105 atoms): 490 s on 16 vCPUs (Intel Xeon).", "rev-vdW-DF2 single point in our DFT code, with a search for lower electronic states, 2 runs (101 to 103 atoms): 43 to 44 s each on 16 vCPUs (AMD EPYC, Intel Xeon).", "RPBE single point in our DFT code, with a search for lower electronic states, 2 runs (101 to 103 atoms): 21 to 47 s each on 16 vCPUs (AMD EPYC, Intel Xeon).", "HSE06-D3(BJ) single point in our DFT code, with a search for lower electronic states, 2 runs (101 to 103 atoms): 196 to 587 s each on 16 vCPUs (AMD EPYC, Intel Xeon).", "ωB97M-V single point in our DFT code, with a search for lower electronic states, 2 runs (101 to 103 atoms): 346 to 1,322 s each on 16 vCPUs (AMD EPYC, Intel Xeon).", "rev-vdW-DF2 single point of a molecule in our DFT code, with a search for lower electronic states, 2 runs (2 to 4 atoms): 10 to 15 s each on 8 vCPUs (AMD EPYC).", "RPBE single point of a molecule in our DFT code, with a search for lower electronic states, 2 runs (2 to 4 atoms): 6 to 9 s each on 8 vCPUs (AMD EPYC).", "HSE06-D3(BJ) single point of a molecule in our DFT code, with a search for lower electronic states, 2 runs (2 to 4 atoms): 10 to 15 s each on 8 vCPUs (AMD EPYC).", "ωB97M-V single point of a molecule in our DFT code, with a search for lower electronic states, 2 runs (2 to 4 atoms): 29 to 33 s each on 8 vCPUs (AMD EPYC).", "rev-vdW-DF2 single points on 4 structures in our DFT code, with a search for lower electronic states (105 atoms): 430 s on 16 vCPUs (Intel Xeon).", "RPBE single points on 4 structures in our DFT code, with a search for lower electronic states (105 atoms): 177 s on 16 vCPUs (Intel Xeon).", "HSE06-D3(BJ) single points on 4 structures in our DFT code, with a search for lower electronic states (105 atoms): 572 s on 16 vCPUs (AMD EPYC 9R45).", "ωB97M-V single points on 4 structures in our DFT code, with a search for lower electronic states (105 atoms): 1,824 s on 16 vCPUs (AMD EPYC).", "r²SCAN+rVV10 force constants by finite differences in our DFT code, 5 runs (101 to 105 atoms): 541 to 766 s each on 16 vCPUs (AMD EPYC, AMD EPYC 9755, Intel Xeon).", "r²SCAN+rVV10 force constants by finite differences in our DFT code, 2 runs (2 to 4 atoms): 23 to 61 s each on 8 vCPUs (AMD EPYC).", "single points of a molecule or a capped cluster in HSE06-D3(BJ), ωB97M-V, r²SCAN+rVV10, in a triple-zeta basis, in our DFT code, 7 runs (2 to 21 atoms): 3 to 22 s each on 8 vCPUs (AMD EPYC).", "CCSD(T) of a molecule or a capped cluster in a triple-zeta basis, with MP2 in a quadruple-zeta one, in our DFT code (17 atoms): 130 s on 16 vCPUs (Intel Xeon).", "CCSD(T) of a molecule or a capped cluster in a triple-zeta basis, with MP2 in a quadruple-zeta one, in our DFT code, 2 runs (2 to 4 atoms): 3 to 12 s each on 8 vCPUs (AMD EPYC).", "CCSD(T) of a molecule or a capped cluster in a triple-zeta basis, with MP2 in a quadruple-zeta one, in our DFT code, 4 runs (19 to 21 atoms): 60 to 89 s each on 32 vCPUs (AMD EPYC, Intel Xeon)."]}